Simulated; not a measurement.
{"formula": "Cu4AuGe", "space_group": "Imma", "property": "orbital make-up of the electronic states", "method": {"name": "r²SCAN, with Löwdin's projections of the states", "program": "our DFT code", "known_error": "In our tests on 61 crystals, our DFT code and VASP agreed within 0.05 eV on a centre and 1 point on a share nine times in ten, but another choice of orbitals often changes a share by 10 to 60% of itself, and typically moves a centre by 0.1 eV, or by 0.3 for an early metal's d and 0.7 for a metal's p."}, "notes": ["Our DFT code projects the states on free atoms' orbitals, made orthogonal by Löwdin's method, and our own script averages over energy, so counts and shares are approximate.", "A shell's centre is the mean energy of the middle 80% of its filled states, over all its element's atoms, and its marks are the means around their 10% and 90% points. Its count includes its share of the bonds, so a formally empty shell has one too.", "Energies are from the Fermi level, and states are counted down to −12 eV, or −17 for Ge 4s and Ge 4p. A shell may have gaps between its marks, so its centre is a mean and needn't be a level. Weight in a distant band can pull a mark far out, and the centre too.", "Densities of states are of both spins, and are converged to about 5%, except beside narrow peaks and in dips. Those at the Fermi level are averaged over about 0.1 eV, so beside a steep edge they take in its tail.", "These states are calculated without spin–orbit coupling, which would split Au 5d."], "caution": "Some of these results are doubtful; see the notes after them.", "values": {"filled_shells": {"Cu 3d": {"electrons_per_atom": 9.8, "centre_eV": -3.05, "lower_mark_eV": -4.6, "upper_mark_eV": -1.9}, "Au 5d": {"electrons_per_atom": 9.7, "centre_eV": -4.85, "lower_mark_eV": -6.3, "upper_mark_eV": -2.3}, "Ge 4s": {"electrons_per_atom": 1.7, "centre_eV": -8.57, "lower_mark_eV": -11.8, "upper_mark_eV": -1.3}, "Ge 4p": {"electrons_per_atom": 3.1, "centre_eV": -4.31, "lower_mark_eV": -7.9, "upper_mark_eV": -0.7}}, "states_at_the_fermi_level_per_eV_per_atom": 0.31, "mean_states_per_eV_per_atom_in_ranges_from_the_fermi_level": {"−1.5 to 0 eV": 0.38, "−0.3 to 0 eV": 0.34, "0 to 0.3 eV": 0.3, "0 to 1.5 eV": 0.26}, "shares_at_the_fermi_level_percent": {"Cu 3d": 24, "Ge 4p": 22, "Ge 4s": 6, "Au 5d": 5, "the rest": 44}, "states_at_the_fermi_level_per_eV_per_atom_of_its_element": {"Cu 3d": 0.11, "Au 5d": 0.089, "Ge 4s": 0.11, "Ge 4p": 0.41}}, "structure": {"cell": {"a": 4.385, "b": 15.903, "c": 4.606}, "sites": [["Cu", "8h", 0, 0.0836, 0.449], ["Cu", "8h", 0, 0.1594, 0.9367], ["Au", "4e", 0, 0.25, 0.4505], ["Ge", "4a", 0, 0, 0]], "relaxed_in": "r²SCAN", "starting_structure": "a calculated one from the Alexandria database"}, "ground_state": {"method": "r²SCAN", "program": "our DFT code", "energy_above_hull_meV_per_atom": 72, "magnetic_order": "none"}, "notes_on_the_results": {"notes": ["Within 1.5 eV of the Fermi level the density of states, per eV and atom and averaged over about 0.1 eV, is highest (0.47) at the lower end of that range. Within 1.5 eV of the Fermi level it is lowest (0.22) at the upper end of that range.", "The rest of the states lies in shells that aren't named, such as most elements' outer s, or in no orbital, as between the atoms. At the Fermi level it is so large that the named shells are a poor description. Most metals' empty p shells aren't projected on, so their neighbours' counts and shares take in part of that weight."]}, "run_times": {"this_property": ["Our DFT code, r²SCAN single point with density of states (12 atoms, 9×9×9 k-mesh, 16×16×16 k-mesh for the density of states): 76 s on 16 vCPUs (Intel Xeon)."]}}